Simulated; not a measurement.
{"formula": "YOF", "space_group": "P2_1/c", "property": "point defect", "of": {"defect": "N on O's site"}, "method": {"name": "r²SCAN supercell at one k-point, searched from several starting structures in PBEsol, corrected for its size, and set against HSE06's band edges", "program": "VASP 6.6.1, with our DFT code for the band edges and the permittivity, and pydefect 0.10.1 for the correction", "known_error": "Twenty-four acceptors' levels were 0.26 eV from measured ones on average, and mostly too deep; formation energies were 0.5 eV off for Schottky and Frenkel pairs, nearly all in halides, and a like calculation of neutral oxygen vacancies was 0.8 eV off."}, "notes": ["Charges from +3 to −1 were calculated, in a supercell of 72 atoms whose images lie 10.2 Å apart. There, at one mean-value k-point, away from Γ, VASP relaxed 19 defect structures with PBEsol, and then, with r²SCAN, the best at each charge that the defect held. A relaxation stops, often at its first step in the second functional, once it is predicted to gain under 4 meV more in the first or 8 meV in the second, and that gain is counted. One that runs out of steps may have up to 50 meV left. The size correction (after Kumagai and Oba) uses a static permittivity of 7.5 to 11.3 by axis.", "The remaining notes are on the crystal's structure and ground state.", "The gap in r²SCAN is typically 20 to 30% too narrow, by our tests."], "caution": "Some of these results are doubtful; see the notes after them.", "values": {"host_band_gap_eV": 6.66, "stable_charges": [3, 2, 0, -1], "transition_levels": [{"charges": "+3/+2", "above_valence_band_eV": 0.94, "below_conduction_band_eV": 5.72}, {"charges": "+2/0", "above_valence_band_eV": 1.81, "below_conduction_band_eV": 4.85}, {"charges": "0/-1", "above_valence_band_eV": 2.52, "below_conduction_band_eV": 4.14}], "formation_energy_with_fermi_level_at_valence_band_top_eV": {"+3": -2.28, "+2": -1.34, "+1": 0.84, "0": 2.28, "-1": 4.8}, "formation_energy_with_fermi_level_in_mid_gap_eV": 1.47, "growth_for_these_energies": {"favours_the_defect": "most", "chemical_potentials_from_elements_at_0_K_eV": {"N": -1.03, "O": -4.65}, "in_equilibrium_with": ["N₂ gas at 1000 K and 1 bar", "solid YN from the Materials Project", "solid Y₃O₂F₅ (structure by analogy)"]}, "unpaired_electrons": {"+3": 2, "+2": 1, "0": 1, "-1": 0}, "capture_of_a_carrier": {"charge_before": 0, "captures": "electron", "zero_phonon_line_eV": 4.14, "relaxation_energy_eV": 1.29, "mean_phonon_energy_meV": 52, "huang_rhys_factor": 24.6, "classical_barrier_to_nonradiative_capture_eV": 1.58, "emission_peak_if_radiative_eV": 2.85, "emission_width_at_300_K_eV": 0.7}}, "structure": {"cell": {"a": 5.607, "b": 5.502, "c": 5.596, "beta": 99.7}, "sites": [["Y", "4e", 0.1953, 0.0245, 0.2863], ["O", "4e", 0.036, 0.7478, 0.51], ["F", "4e", 0.4468, 0.1868, 0.6422]], "relaxed_in": "r²SCAN", "starting_structure": "a calculated one from the Alexandria database"}, "ground_state": {"method": "r²SCAN", "program": "our DFT code", "energy_above_hull_meV_per_atom": 6, "magnetic_order": "none"}, "notes_on_the_results": {"notes": ["Aligned by the mean electrostatic potential, HSE06's valence-band top lies 0.74 eV below r²SCAN's, and its conduction-band bottom 0.32 eV above r²SCAN's, whose gap is 5.60 eV with the supercell's settings. Unless it is said below, a deep level stays put while those edges move, so its depth changes by that edge's shift.", "The level (+2/0) takes more than one electron at once (negative U), and there the charge +1 lies 0.37 eV higher.", "At a charge of −1, it has 4 Y at 2.18 to 2.22 Å, where O had 4 Y at 2.23 to 2.28 Å. At a charge of 0, with one unpaired electron and 68% of the atoms' spin on one N, it has 4 Y at 2.27 to 2.33 Å and 2 O at 2.69 to 2.77 Å, where O had 4 Y at 2.23 to 2.28 Å and 2 O at 2.76 to 2.80 Å. At a charge of +2, with one unpaired electron and 83% of the atoms' spin on one N and one O, it has 1 O at 1.39 Å and 2 Y at 2.34 to 2.40 Å, where O had 4 Y at 2.23 to 2.28 Å (of which 2 Y are now 2.51 to 2.62 Å away), and lies 0.4 Å off the site, and one O atom has moved 1.0 Å towards the defect's site. At a charge of +3, with two unpaired electrons and 86% of the atoms' spin on one N and one O, it has 1 O at 1.28 Å, where O had 4 Y at 2.23 to 2.28 Å (of which 4 Y are now 2.50 to 2.79 Å away), and lies 0.5 Å off the site, and one O atom has moved 1.2 Å towards the defect's site.", "At a charge of 0 the defect can capture an electron from the conduction-band bottom, which frees 4.14 eV. The atoms then move, by 2.3 amu^½ Å in mass-weighted distance, and give 1.29 eV to phonons, so the emission peaks at 2.85 eV. Of that relaxation, 0.43 eV is the correction for the cell's size, mostly for the ions' polarisation beyond it. The motion and its forces are only those within the cell. By the forces that set off that motion, the phonons' mean energy is 52 meV, and so the Huang–Rhys factor is 25. That makes the band 0.61 eV wide at half its height in the cold, and 0.70 eV at 300 K. The two states' parabolas cross 1.6 eV up, which is the classical barrier to capture without light. Any error in HSE06's gap passes into these energies. Stiff modes rule the phonons' mean energy, so the Huang–Rhys factor is a lower bound. The electron is taken from its band's edge, though by this method it first traps itself in this crystal, by 0.60 eV, which would lower the zero-phonon line by as much. In our tests in GaN, this method's emission peaks were 0.15 to 0.9 eV too low.", "F₂, N₂ and O₂ are taken as no richer than at 1000 K and 1 bar, and all else is at 0 K. With the Fermi level less than 0.76 eV above the valence-band top, or less than 1.86 eV below the conduction-band bottom, its energy is below zero, so it would form until it had pushed the Fermi level back.", "The size correction reaches 1.7 eV, so the energy at a charge of +3 is less sure. By this method, the last hole at a charge of +3 is bound hardly more deeply, if at all, than one that traps itself in the perfect crystal, which gains 0.79 eV with its self-interaction avoided. So it may belong or pass to the host, and that charge may not be stable. Each charge's spin was chosen at a k-point that splits degenerate levels, and in PBEsol unless another came close there, so a higher one may be the true one. Only the nearest neighbours are listed, so longer bonds may be left out. HSE06 often makes so wide a gap too narrow, by a few tenths of an eV or, in the widest, by over 2 eV, so levels may lie further from one edge or both than is given, and one just inside the true gap may be missed. The edges' error also passes into the formation energies of charged states, and of those with a shallow or localised carrier.", "The remaining notes are on the crystal's structure and ground state.", "The crystal lies 6 meV per atom above another structure of this formula, a measured one (COD 2106385) in space group R-3m."]}, "run_times": {"this_property": ["Our DFT code, r²SCAN single point (12 atoms, 60 k-points): 8 s on 4 vCPUs (AMD EPYC).", "Our DFT code, HSE06 single point with band energies (12 atoms, 36 k-points, bands at 5 k-points): 42 s on 16 vCPUs (AMD EPYC).", "Our DFT code, r²SCAN single point with band energies (12 atoms, 126 k-points, bands at 4 k-points): 10 s on 4 vCPUs (AMD EPYC).", "Our DFT code, r²SCAN DFPT Γ-point phonons, permittivity and Born charges with their ground state (12 atoms, 60 k-points, further k-points of its own for the field's response): 19 s on 16 vCPUs (AMD EPYC).", "pydefect, finite-size charge corrections, 23 runs: 2 to 3 s each on 4 vCPUs, summing to 57 s.", "Its runs, timed or not, include those on the perfect crystal, and any on an element, but not those behind its hull of competing phases."]}}